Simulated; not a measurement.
{"formula": "MgB12C2", "space_group": "C2/c", "property": "relaxed structure and formation energy", "method": {"name": "r²SCAN", "program": "dft", "known_error": "On alloys and other crystals with few anions or none in our tests, it missed measured formation enthalpies by 0.05 eV per atom and volumes by 1.5% on average. Its competing phases and elements may have used one too. Put on one zero, their energies agreed within 0.13 meV per atom in nine of ten, but about one magnetic run in fifty ended in another state."}, "notes": ["A learned potential took the relaxation's first steps, and DFT finished it. No distortion of lower symmetry was looked for, except any that an order of spins or orbitals brings, so the crystal may be unstable against one.", "The hull is built from a list of measured and predicted phases of these elements, in the same method. Most of those were relaxed by a learned potential and then loosely by DFT, which in a few left the potential's cell as it was.", "A label such as B1 counts that element's sites, in the structure's order.", "The gap in r²SCAN is typically 20 to 30% too narrow, by our tests."], "structure": {"cell": {"a": 7.243, "b": 8.759, "c": 7.239, "beta": 105.33}, "sites": [["Mg", "4e", 0, 0.1672, 0.25], ["B", "8f", 0.0752, 0.2529, 0.9786], ["B", "8f", 0.103, 0.083, 0.8523], ["B", "8f", 0.1026, 0.4239, 0.8534], ["B", "8f", 0.1303, 0.3611, 0.6201], ["B", "8f", 0.1312, 0.1442, 0.6184], ["B", "8f", 0.2283, 0.2504, 0.8254], ["C", "8f", 0.2471, 0.0406, 0.4977]], "relaxed_in": "r²SCAN", "before_relaxation": {"source": "a calculated one from the Open Quantum Materials Database", "space_group": "C2/c", "cell": {"a": 7.258, "b": 8.771, "c": 7.253, "beta": 105.3}, "sites": [["Mg", "4e", 0, 0.1686, 0.25], ["B", "8f", 0.0752, 0.2527, 0.9785], ["B", "8f", 0.1031, 0.0827, 0.8524], ["B", "8f", 0.1027, 0.4237, 0.8536], ["B", "8f", 0.1302, 0.3612, 0.6202], ["B", "8f", 0.1313, 0.144, 0.6184], ["B", "8f", 0.2281, 0.2505, 0.8254], ["C", "8f", 0.2474, 0.0406, 0.4978]]}}, "values": {"formation_energy_eV_per_atom": -0.194, "energy_above_hull_meV_per_atom": 0, "cohesive_energy_eV_per_atom": 6.28, "band_gap_eV": 2.67, "gap_is_direct": false, "least_direct_gap_eV": 2.84, "density_g_per_cm3": 2.67, "volume_Å3_per_atom": 7.38, "magnetic_order": "none", "dimensions_of_bonding": 3, "is_polar": false, "nearest_neighbours_Å": {"B–C": 1.63, "B–B": 1.72, "Mg–B": 2.29}, "neighbours": {"Mg": "10 B at 2.29 to 2.60 Å and 2 C at 2.44 Å [6 more B at 3.07 to 3.12 Å]", "B1 and B6": "6 B at 1.72 to 1.81 Å and 1 Mg at 2.29 to 2.30 Å", "B2, B4 and B5": "1 C at 1.63 to 1.67 Å, 5 B at 1.75 to 1.90 Å and 1 Mg at 2.37 to 2.60 Å", "B3": "1 C at 1.67 Å and 5 B at 1.79 to 1.84 Å", "C": "4 B (1 at 1.63, 1 at 1.64 and 2 at 1.67 Å) and 1 Mg at 2.44 Å"}, "lowest_mixture_of_other_formulas": [{"formula": "Mg2B24C", "space_group": "P-4n2", "share_of_atoms": 0.562, "formation_energy_eV_per_atom": -0.157, "structure_is_from": "the Materials Project"}, {"formula": "B4C", "space_group": "Cm", "share_of_atoms": 0.312, "formation_energy_eV_per_atom": -0.127, "structure_is_from": "the Materials Project"}, {"formula": "MgB2C2", "space_group": "Cmce", "share_of_atoms": 0.125, "formation_energy_eV_per_atom": -0.226, "structure_is_from": "the Materials Project"}], "energy_above_that_mixture_meV_per_atom": -38}, "notes_on_the_results": {"notes": ["The formation energy is relative to hcp Mg, α-rhombohedral B and graphite.", "Another structure of this formula, one from the Materials Project in space group Imma, is level with the crystal, and its volume is about 2% smaller.", "No moments survive from a start with parallel spins.", "The band gap is indirect, from a point near k = (0, 0.49, 0) to the zone-boundary point k = (0, 1, 0). The least direct gap lies at the zone-boundary point k = (0, 1, 0). Here k is in the reciprocal axes of the conventional cell."]}, "run_times": {"relaxation_and_ground_state": ["The learned potential PET-MAD, first guess at the structure, which DFT may not use (30 atoms): 12 s on 4 vCPUs (Intel Xeon).", "r²SCAN single point, 2 runs (30 atoms): 7 s (45 k-points, spin-polarised) and 7 s (180 k-points) on 16 vCPUs (AMD EPYC).", "r²SCAN relaxation (30 atoms, 45 k-points, 6 steps): 8 s on 16 vCPUs (AMD EPYC).", "r²SCAN single point with band energies, 2 runs (30 atoms, 45 k-points): 7 s (bands at 43 k-points) and 10 s (bands at 79 k-points) on 16 vCPUs (AMD EPYC).", "Together these used 11 vCPU-minutes."]}}